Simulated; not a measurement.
{"series": "recombinative desorption, as the reaction changes (crystal: Si₀.₇₅Ge₀.₂₅; face: (001)-2×1; cover of the other sites: none; site: the two atoms of one dimer; site's atoms: Si and Ge; strain: that of growth on Si)", "what_changes": "the reaction", "about": "These values are gathered from the members' own records, and the series may have further members that aren't given here. A pair of members is compared in the methods that have both. The methods disagree on it if two put it in opposite orders, each by more than any stated margin, and it's otherwise too close to tell if one is within that margin. Signs are counted likewise. A percentage is null where the mean size is within the margin. Agreement between methods doesn't show that they're right.", "quantities": [{"quantity": "the largest rise on the whole way from the reactants to the products, any desorption included, in eV", "methods_and_checks": ["Plane-wave PAW DFT on slabs in the DFT code, with no zero-point terms. A learned potential proposed the structures, r²SCAN+rVV10 converged them, and any other method is a single point on those. This sort of step missed our check against measurements. Against 6 measured barriers to the desorption of H₂ from Si, Ge and diamond, and of HCl and HBr from Ge, with zero-point terms added and the lowest of our mechanisms for each, r²SCAN+rVV10 was off by 0.33 eV on average (15% of their mean size), and too high in 4. On the same structures the error was 0.34 eV (15%) in HSE06-D3(BJ), 0.43 eV (19%) in rev-vdW-DF2, 0.49 eV (21%) in RPBE. Of 8 differences over 0.3 eV between those cases, r²SCAN+rVV10 had the right sign in 8, and was off by 0.63 eV (39%) on average. Most of the references rest on desorption peaks with an assumed prefactor, and are uncertain by about 15%. The largest misses, on diamond, are each for one mechanism. RPBE has no dispersion term, so can put a state that dispersion binds, as it does a large adsorbed molecule, far too high. The methods' agreement is therefore also counted without it."], "members": [{"member": "Cl* + H* → HCl(g), at the two atoms of one dimer (Si–Cl and Ge–H)", "note": "No saddle was found.", "r²SCAN+rVV10": 2.44, "HSE06-D3(BJ)": 2.38, "rev-vdW-DF2": 2.11, "RPBE": 1.81}, {"member": "H* + H* → H₂(g), at the two atoms of one dimer (Si–H and Ge–H)", "note": "Its own record lists a doubt.", "r²SCAN+rVV10": 2.02, "HSE06-D3(BJ)": 2.01, "rev-vdW-DF2": 1.8, "RPBE": 1.81}], "agreement": {"margin": 0.03, "all methods but RPBE": {"on_each_member's_sign": {"agree": 2, "disagree": 0}, "on_each_pair's_order": {"agree": 1, "disagree": 0}}, "all methods": {"on_each_member's_sign": {"agree": 2, "disagree": 0}, "on_each_pair's_order": {"agree": 0, "disagree": 0, "too_close_to_tell": 1}}, "HSE06-D3(BJ) against r²SCAN+rVV10": {"on_each_member's_sign": {"agree": 2, "disagree": 0}, "on_each_pair's_order": {"agree": 1, "disagree": 0}, "mean_difference": -0.035, "mean_absolute_difference_as_percent_of_the_mean_size": 1.6, "mean_absolute_difference_in_changes_between_members_as_percent_of_their_mean_size": 11.9}, "rev-vdW-DF2 against r²SCAN+rVV10": {"on_each_member's_sign": {"agree": 2, "disagree": 0}, "on_each_pair's_order": {"agree": 1, "disagree": 0}, "mean_difference": -0.275, "mean_absolute_difference_as_percent_of_the_mean_size": 12.3, "mean_absolute_difference_in_changes_between_members_as_percent_of_their_mean_size": 26.2}, "RPBE against r²SCAN+rVV10": {"on_each_member's_sign": {"agree": 2, "disagree": 0}, "on_each_pair's_order": {"agree": 0, "disagree": 0, "too_close_to_tell": 1}, "mean_difference": -0.42, "mean_absolute_difference_as_percent_of_the_mean_size": 18.8, "mean_absolute_difference_in_changes_between_members_as_percent_of_their_mean_size": 100.0}}}, {"quantity": "the reaction energy, in eV", "methods_and_checks": ["Plane-wave PAW DFT on slabs in the DFT code, with no zero-point terms. A learned potential proposed the structures, r²SCAN+rVV10 converged them, and any other method is a single point on those. This sort of step missed our check against measurements. Against 6 measured barriers to the desorption of H₂ from Si, Ge and diamond, and of HCl and HBr from Ge, with zero-point terms added and the lowest of our mechanisms for each, r²SCAN+rVV10 was off by 0.33 eV on average (15% of their mean size), and too high in 4. On the same structures the error was 0.34 eV (15%) in HSE06-D3(BJ), 0.43 eV (19%) in rev-vdW-DF2, 0.49 eV (21%) in RPBE. Of 8 differences over 0.3 eV between those cases, r²SCAN+rVV10 had the right sign in 8, and was off by 0.63 eV (39%) on average. Most of the references rest on desorption peaks with an assumed prefactor, and are uncertain by about 15%. The largest misses, on diamond, are each for one mechanism. RPBE has no dispersion term, so can put a state that dispersion binds, as it does a large adsorbed molecule, far too high. The methods' agreement is therefore also counted without it."], "members": [{"member": "Cl* + H* → HCl(g), at the two atoms of one dimer (Si–Cl and Ge–H)", "r²SCAN+rVV10": 2.44, "HSE06-D3(BJ)": 2.38, "rev-vdW-DF2": 2.11, "RPBE": 1.76}, {"member": "H* + H* → H₂(g), at the two atoms of one dimer (Si–H and Ge–H)", "note": "Its own record lists a doubt.", "r²SCAN+rVV10": 1.59, "HSE06-D3(BJ)": 1.55, "rev-vdW-DF2": 1.25, "RPBE": 1.1}], "agreement": {"margin": 0.03, "all methods but RPBE": {"on_each_member's_sign": {"agree": 2, "disagree": 0}, "on_each_pair's_order": {"agree": 1, "disagree": 0}}, "all methods": {"on_each_member's_sign": {"agree": 2, "disagree": 0}, "on_each_pair's_order": {"agree": 1, "disagree": 0}}, "HSE06-D3(BJ) against r²SCAN+rVV10": {"on_each_member's_sign": {"agree": 2, "disagree": 0}, "on_each_pair's_order": {"agree": 1, "disagree": 0}, "mean_difference": -0.05, "mean_absolute_difference_as_percent_of_the_mean_size": 2.5, "mean_absolute_difference_in_changes_between_members_as_percent_of_their_mean_size": 2.4}, "rev-vdW-DF2 against r²SCAN+rVV10": {"on_each_member's_sign": {"agree": 2, "disagree": 0}, "on_each_pair's_order": {"agree": 1, "disagree": 0}, "mean_difference": -0.335, "mean_absolute_difference_as_percent_of_the_mean_size": 16.6, "mean_absolute_difference_in_changes_between_members_as_percent_of_their_mean_size": 1.2}, "RPBE against r²SCAN+rVV10": {"on_each_member's_sign": {"agree": 2, "disagree": 0}, "on_each_pair's_order": {"agree": 1, "disagree": 0}, "mean_difference": -0.585, "mean_absolute_difference_as_percent_of_the_mean_size": 29.0, "mean_absolute_difference_in_changes_between_members_as_percent_of_their_mean_size": 22.4}}}]}